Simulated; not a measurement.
{"property": "hyperfine couplings of a paramagnetic defect, as ESR and ENDOR would see them", "host": "wurtzite AlN", "formula": "AlN", "defect": "C on a site of N next to Ga on a site of Al", "symbol": "C_N–Ga_Al", "charge": 1, "spin_S": "1", "method": "Every coupling is calculated by DFT, and not measured, in the plane-wave PAW program VASP 6.6.1 (a patched build), with the tensors as in Szász, Hornos, Marsman and Gali (Phys. Rev. B 88, 075202). Each is under its method's name: the screened hybrid HSE06; DD-PBE0, an unscreened hybrid with a share of 1/ε∞ = 0.236 of exact exchange (with ε∞ from r²SCAN in our DFT code); the meta-GGA r²SCAN; or the GGA PBEsol. With less exact exchange a trapped carrier tends to spread further. The cell has 160 sites, on r²SCAN's lattice from our DFT code, with the Γ point alone, a cutoff of 405 eV and the PAW files Al_GW, C, Ga_d_GW and N. The starting structure and the spin came from an earlier search over sites, shapes and spins, in r²SCAN and HSE06 in our DFT code. HSE06 relaxed it at that spin, aiming at forces under 0.05 eV/Å. Each method was then made self-consistent at that one structure and spin, from HSE06's orbitals. To show the one k-point's error, which is probably smaller in the hybrids, PBEsol was also run on a 2×2×2 Monkhorst–Pack mesh. The contact term includes VASP's perturbative term for the core's polarisation at C and N, which VASP finds with a GGA's potential in every method. It leaves out the frozen core's polarisation at Al and Ga. The calculation is scalar-relativistic, with no spin–orbit coupling, and so has no g shift and no orbital term. It has no vibrations either. Nuclear spins, moments and abundances are from EasySpin's table, after Stone (IAEA INDC(NDS)-0658 and 0650).", "lab_check": "For nuclei other than transition-metal guests' own, the method passed its check against 73 measured couplings of 45 centres: HSE06's median error in a coupling's size was 7%, with 65 within 30%. DD-PBE0's was 7%, r²SCAN's 10% and PBEsol's 19%. HSE06's median error in 16 measured quadrupole couplings' sizes was 8%, and 58 of 71 centres had the point group of their source's model. Signs weren't checked, and many of the measured values were read from abstracts or from others' tables. Another 8 measured centres have no finished calculation.", "known_error": "In tests in HSE06 on a few centres, the largest coupling of the atom with the most spin changed by up to 7% in a cell twice as large (5 centres, in SiC, AlN, Si₃N₄ and HfO₂), by up to 3% with a higher cutoff and finer grids (9 centres), and by under 1% when relaxed further (10). In the first two of those tests, weaker couplings changed by up to 11% and 6%. All of those were at the Γ point. For five more centres in smaller cells of InGaZnO₄, In₂O₃ and ZnO, three of them at a mean-value point, the higher cutoff and finer grids changed none by over 4%. In narrower gaps the spin reaches further, and the errors are larger: for Se⁺ in Si, in PBEsol, 512 sites on a mesh changed the nearest Si's coupling by about 20%, and a weaker one by over a factor of two. Each PAW file was tested on a few small radicals or free ions, against all-electron X2C in PySCF in the same functional, with the coupling's operator by our own code. Each isotope below has VASP's error in a for the worst test with s-like spin, and for the worst with pure p or d spin, whose a comes from polarisation alone, where there was such a test. Those errors are percentages of the all-electron HSE06 value, and a positive one lies on the side away from zero. With p or d spin, much of r²SCAN's and PBEsol's difference from HSE06 in a is this error in the core's treatment, so b and the atoms' spins compare the functionals more fairly. The field gradients weren't tested in that way. Quadrupole couplings of B, Zn, Ga, Ge and In may be somewhat off. Searching 61 defects again, with three times the random moves, found a lower state at 7 of their 183 stable charges (4%).", "definitions": "Couplings are for H = S·A·I, with the state's whole spin S, and include the sign of the isotope's magnetic moment. The isotropic part a is the contact term. The axial part b is half of the dipolar principal value of largest size, so an axial tensor has a + 2b along its axis and a − b across it. At g = 2, 28.0 MHz splits a line by 1 mT. Vzz is the electric field gradient's principal value of largest size, and η is |Vxx − Vyy|/|Vzz|. In the methods other than HSE06, b and Vzz are from the principal values whose axes lie nearest to HSE06's. An atom's spin is the net spin, in electrons, of all the space that is nearer to it than to any other atom, so a vacancy's is shared among its neighbours. The parts by angular momentum are those within its PAW sphere, which misses much of a diffuse orbital and can take in some of a neighbour's. Places are in Å from the defect's middle. They and the axes are in the Cartesian frame of the primitive cell below. A small v is a vacancy.", "notes": ["The quadrupole coupling of Al may be somewhat too small, through its PAW file."], "structure_in_HSE06": {"in_words": "One C lies on a 4-fold site of N, with 3 Al at 1.98 to 2.15 Å and 1 Ga at 2.00 Å. One Ga lies on a 4-fold site of Al, with 3 N at 1.90 to 1.94 Å and 1 C at 2.00 Å. Those two atoms are 2.00 Å apart.", "atoms_as_element_x_y_z_spin": ["C -0.79 0.53 -0.29 1.22", "Ga 0.79 -0.53 0.29 0.02", "N 0.75 -2.32 -0.35 0.00", "N 2.31 0.49 -0.35 0.08", "N 0.73 -0.44 2.23 0.06", "Al -0.87 2.42 0.29 0.02", "Al -2.50 -0.51 0.31 0.08", "Al -0.82 0.48 -2.44 0.07"]}, "spin_on_all_atoms_by_element": {"HSE06": {"Al": 0.18, "C": 1.22, "Ga": 0.02, "N": 0.57}, "DD-PBE0": {"Al": 0.18, "C": 1.22, "Ga": 0.02, "N": 0.58}, "r²SCAN": {"Al": 0.17, "C": 1.16, "Ga": 0.02, "N": 0.65}, "PBEsol": {"Al": 0.2, "C": 1.04, "Ga": 0.03, "N": 0.74}, "PBEsol on the mesh": {"Al": 0.21, "C": 1.05, "Ga": 0.02, "N": 0.72}}, "isotopes": {"⁶⁹Ga": {"I": "3/2", "γ/2π_MHz/T": 10.248, "Q_barn": 0.171, "natural_abundance_percent": 60.108, "tests_on_radicals": {"with s-like spin": {"all_electron_a_in_HSE06_MHz": 1783, "VASP's_error_percent": {"HSE06": -1, "r²SCAN": -3, "PBEsol": 0}}, "with pure p spin": {"all_electron_a_in_HSE06_MHz": -310, "VASP's_error_percent": {"HSE06": 22, "r²SCAN": 31, "PBEsol": 5}}, "VASP's_error_in_b_in_HSE06_percent": -2}}, "¹³C": {"I": "1/2", "γ/2π_MHz/T": 10.708, "natural_abundance_percent": 1.07, "tests_on_radicals": {"with s-like spin": {"all_electron_a_in_HSE06_MHz": 288, "VASP's_error_percent": {"HSE06": 1, "r²SCAN": 9, "PBEsol": 5}}, "with pure p spin": {"all_electron_a_in_HSE06_MHz": 83.2, "VASP's_error_percent": {"HSE06": 5, "r²SCAN": 40, "PBEsol": 19}}, "VASP's_error_in_b_in_HSE06_percent": 3}}, "²⁷Al": {"I": "5/2", "γ/2π_MHz/T": 11.103, "Q_barn": 0.1466, "natural_abundance_percent": 100.0, "tests_on_radicals": {"with s-like spin": {"all_electron_a_in_HSE06_MHz": 640, "VASP's_error_percent": {"HSE06": -1, "r²SCAN": -5, "PBEsol": 0}}, "with pure p spin": {"all_electron_a_in_HSE06_MHz": -118, "VASP's_error_percent": {"HSE06": 4, "r²SCAN": 11, "PBEsol": -4}}, "VASP's_error_in_b_in_HSE06_percent": 0}}, "¹⁴N": {"I": "1", "γ/2π_MHz/T": 3.078, "Q_barn": 0.02044, "natural_abundance_percent": 99.632, "tests_on_radicals": {"with s-like spin": {"all_electron_a_in_HSE06_MHz": 127, "VASP's_error_percent": {"HSE06": 2, "r²SCAN": 13, "PBEsol": 5}}, "with pure p spin": {"all_electron_a_in_HSE06_MHz": 26.2, "VASP's_error_percent": {"HSE06": 6, "r²SCAN": 67, "PBEsol": 22}}, "VASP's_error_in_b_in_HSE06_percent": 3}}}, "about_the_shells": "No symmetry was imposed on the runs. The approximate point group has those of the crystal's operations that keep the nearby atoms within 0.07 Å (0.2 Å in a flexible network, if its bonds match), and the main spins and their couplings within 15%, in HSE06 or on a mesh if one was run. Spins and tensors are averaged over it, since the supercell and its k-point often have less symmetry than the defect. Where they split like nuclei by more than that, the group found is too low. A shell is the nuclei of one element that lie about as far from the defect's middle and whose principal values match within about 5% of the largest, by symmetry or by chance. Its values are their mean, and its place, neighbours and axis are those of one of them. Only the defect's own atoms, those with the most spin and the most strongly coupled are given, and none that lies nearly as close to the defect's image in the next cell. The values are for one frozen structure, whose spin can be gathered on fewer atoms than ESR finds. A real centre that hops or tunnels between like distortions shows their average, and one on another of the host's sites may differ.", "approximate_point_group": "C1", "shells": [{"nucleus": "⁶⁹Ga", "count": 1, "role": "the defect's own", "place_Å": "0.79 -0.53 0.29", "from_the_nearest_atom_with_the_most_spin_Å": 2.0, "neighbours": "3 N at 1.90 to 1.94 Å and 1 C at 2.00 Å", "spin_on_each_atom": {"HSE06": 0.024, "DD-PBE0": 0.024, "r²SCAN": 0.019, "PBEsol": 0.026, "PBEsol on the mesh": 0.024}, "spin_in_its_sphere_in_HSE06": {"s": -0.008, "p": 0.014, "d": 0.023}, "isotropic_a_MHz": {"HSE06": -81.0, "DD-PBE0": -81.1, "r²SCAN": -90.5, "PBEsol": -61.5, "PBEsol on the mesh": -60.5}, "axial_b_MHz": {"HSE06": 10.5, "DD-PBE0": 10.5, "r²SCAN": 9.46, "PBEsol": 8.59, "PBEsol on the mesh": 7.94}, "principal_values_in_HSE06_MHz": [-91.7, -91.2, -60.0], "axis_of_b_in_HSE06": "0.81 -0.51 0.29", "quadrupole_coupling_eQVzz/h_MHz": {"HSE06": -15.0, "DD-PBE0": -15.1, "r²SCAN": -14.3, "PBEsol": -13.3, "PBEsol on the mesh": -13.0}, "η_in_HSE06": 0.69}, {"nucleus": "¹³C", "count": 1, "role": "the defect's own and the one with the most spin in HSE06", "place_Å": "-0.79 0.53 -0.29", "neighbours": "3 Al at 1.98 to 2.15 Å and 1 Ga at 2.00 Å", "spin_on_each_atom": {"HSE06": 1.22, "DD-PBE0": 1.217, "r²SCAN": 1.162, "PBEsol": 1.037, "PBEsol on the mesh": 1.05}, "spin_in_its_sphere_in_HSE06": {"s": 0.028, "p": 0.636}, "isotropic_a_MHz": {"HSE06": 19.4, "DD-PBE0": 18.7, "r²SCAN": 66.8, "PBEsol": 26.0, "PBEsol on the mesh": 26.6}, "core's_part_of_a_in_HSE06_MHz": -65.5, "axial_b_MHz": {"HSE06": -28.9, "DD-PBE0": -28.8, "r²SCAN": -28.0, "PBEsol": -23.9, "PBEsol on the mesh": -24.1}, "principal_values_in_HSE06_MHz": [49.3, 47.3, -38.4], "axis_of_b_in_HSE06": "-0.39 0.92 -0.02"}, {"nucleus": "²⁷Al", "count": 1, "place_Å": "-0.87 2.42 0.29", "from_the_nearest_atom_with_the_most_spin_Å": 1.98, "neighbours": "3 N at 1.85 to 1.89 Å and 1 C at 1.98 Å", "spin_on_each_atom": {"HSE06": 0.015, "DD-PBE0": 0.015, "r²SCAN": 0.01, "PBEsol": 0.018, "PBEsol on the mesh": 0.02}, "spin_in_its_sphere_in_HSE06": {"s": -0.004, "d": 0.009}, "isotropic_a_MHz": {"HSE06": -19.0, "DD-PBE0": -18.8, "r²SCAN": -21.1, "PBEsol": -14.7, "PBEsol on the mesh": -14.6}, "axial_b_MHz": {"HSE06": 2.29, "DD-PBE0": 2.28, "r²SCAN": 1.88, "PBEsol": 2.1, "PBEsol on the mesh": 2.34}, "principal_values_in_HSE06_MHz": [-21.4, -21.2, -14.4], "axis_of_b_in_HSE06": "-0.13 0.97 0.22", "quadrupole_coupling_eQVzz/h_MHz": {"HSE06": -4.35, "DD-PBE0": -4.34, "r²SCAN": -4.0, "PBEsol": -3.92, "PBEsol on the mesh": -3.94}, "η_in_HSE06": 0.83}, {"nucleus": "²⁷Al", "count": 1, "place_Å": "-0.82 0.48 -2.44", "from_the_nearest_atom_with_the_most_spin_Å": 2.15, "neighbours": "3 N at 1.85 Å and 1 C at 2.15 Å", "spin_on_each_atom": {"HSE06": 0.072, "DD-PBE0": 0.072, "r²SCAN": 0.066, "PBEsol": 0.067, "PBEsol on the mesh": 0.068}, "spin_in_its_sphere_in_HSE06": {"s": -0.002, "p": 0.027, "d": 0.018}, "isotropic_a_MHz": {"HSE06": -12.4, "DD-PBE0": -12.2, "r²SCAN": -8.69, "PBEsol": -3.39, "PBEsol on the mesh": -3.65}, "axial_b_MHz": {"HSE06": 7.55, "DD-PBE0": 7.54, "r²SCAN": 6.94, "PBEsol": 6.44, "PBEsol on the mesh": 6.5}, "principal_values_in_HSE06_MHz": [-20.0, -20.0, 2.65], "axis_of_b_in_HSE06": "0.01 0.01 1.00", "quadrupole_coupling_eQVzz/h_MHz": {"HSE06": 18.3, "DD-PBE0": 18.3, "r²SCAN": 16.9, "PBEsol": 15.8, "PBEsol on the mesh": 15.9}, "η_in_HSE06": 0.03}, {"nucleus": "²⁷Al", "count": 1, "place_Å": "-2.50 -0.51 0.31", "from_the_nearest_atom_with_the_most_spin_Å": 2.09, "neighbours": "3 N at 1.85 to 1.86 Å and 1 C at 2.09 Å", "spin_on_each_atom": {"HSE06": 0.075, "DD-PBE0": 0.075, "r²SCAN": 0.068, "PBEsol": 0.07, "PBEsol on the mesh": 0.072}, "spin_in_its_sphere_in_HSE06": {"p": 0.031, "d": 0.019}, "isotropic_a_MHz": {"PBEsol": 2.28, "PBEsol on the mesh": 4.37}, "axial_b_MHz": {"HSE06": 8.42, "DD-PBE0": 8.41, "r²SCAN": 7.65, "PBEsol": 7.26, "PBEsol on the mesh": 7.42}, "principal_values_in_HSE06_MHz": [-13.5, -13.3, 11.9], "axis_of_b_in_HSE06": "0.82 0.47 -0.33", "quadrupole_coupling_eQVzz/h_MHz": {"HSE06": 14.3, "DD-PBE0": 14.2, "r²SCAN": 12.8, "PBEsol": 11.8, "PBEsol on the mesh": 12.1}, "η_in_HSE06": 0.19}, {"nucleus": "¹⁴N", "count": 1, "place_Å": "2.31 0.49 -0.35", "from_the_nearest_atom_with_the_most_spin_Å": 3.11, "neighbours": "3 Al at 1.89 to 1.90 Å and 1 Ga at 1.94 Å", "spin_on_each_atom": {"HSE06": 0.077, "DD-PBE0": 0.077, "r²SCAN": 0.083, "PBEsol": 0.085, "PBEsol on the mesh": 0.076}, "spin_in_its_sphere_in_HSE06": {"s": 0.003, "p": 0.057}, "isotropic_a_MHz": {"HSE06": 2.02, "DD-PBE0": 2.0, "r²SCAN": 2.99, "PBEsol": 1.39, "PBEsol on the mesh": 1.51}, "core's_part_of_a_in_HSE06_MHz": -2.1, "axial_b_MHz": {"HSE06": 2.19, "DD-PBE0": 2.2, "r²SCAN": 2.34, "PBEsol": 2.24, "PBEsol on the mesh": 1.98}, "principal_values_in_HSE06_MHz": [6.4, -0.2, -0.15], "axis_of_b_in_HSE06": "0.99 0.09 -0.08", "quadrupole_coupling_eQVzz/h_MHz": {"HSE06": 1.41, "DD-PBE0": 1.42, "r²SCAN": 1.46, "PBEsol": 1.44, "PBEsol on the mesh": 1.38}, "η_in_HSE06": 0.19}, {"nucleus": "¹⁴N", "count": 1, "place_Å": "-2.38 -0.43 2.17", "from_the_nearest_atom_with_the_most_spin_Å": 3.07, "neighbours": "4 Al at 1.86 to 1.91 Å", "spin_on_each_atom": {"HSE06": 0.064, "DD-PBE0": 0.065, "r²SCAN": 0.068, "PBEsol": 0.072, "PBEsol on the mesh": 0.073}, "spin_in_its_sphere_in_HSE06": {"s": 0.003, "p": 0.047}, "isotropic_a_MHz": {"HSE06": 2.42, "DD-PBE0": 2.37, "r²SCAN": 3.16, "PBEsol": 1.74, "PBEsol on the mesh": 1.73}, "core's_part_of_a_in_HSE06_MHz": -1.75, "axial_b_MHz": {"HSE06": 1.87, "DD-PBE0": 1.88, "r²SCAN": 1.96, "PBEsol": 1.92, "PBEsol on the mesh": 1.97}, "principal_values_in_HSE06_MHz": [6.16, 0.57, 0.51], "axis_of_b_in_HSE06": "-0.54 -0.31 0.79", "quadrupole_coupling_eQVzz/h_MHz": {"HSE06": 0.44, "DD-PBE0": 0.44, "r²SCAN": 0.43, "PBEsol": 0.41, "PBEsol on the mesh": 0.44}, "η_in_HSE06": 0.27}, {"nucleus": "¹⁴N", "count": 1, "place_Å": "-2.39 -0.43 -2.81", "from_the_nearest_atom_with_the_most_spin_Å": 3.14, "neighbours": "4 Al at 1.85 to 1.93 Å", "spin_on_each_atom": {"HSE06": 0.057, "DD-PBE0": 0.057, "r²SCAN": 0.06, "PBEsol": 0.064, "PBEsol on the mesh": 0.064}, "spin_in_its_sphere_in_HSE06": {"s": 0.002, "p": 0.042}, "isotropic_a_MHz": {"HSE06": 1.99, "DD-PBE0": 1.95, "r²SCAN": 2.67, "PBEsol": 1.41, "PBEsol on the mesh": 1.46}, "core's_part_of_a_in_HSE06_MHz": -1.54, "axial_b_MHz": {"HSE06": 1.67, "DD-PBE0": 1.67, "r²SCAN": 1.74, "PBEsol": 1.7, "PBEsol on the mesh": 1.73}, "principal_values_in_HSE06_MHz": [5.32, 0.34, 0.3], "axis_of_b_in_HSE06": "0.51 0.29 0.81", "quadrupole_coupling_eQVzz/h_MHz": {"HSE06": 0.44, "DD-PBE0": 0.44, "r²SCAN": 0.42, "PBEsol": 0.42, "PBEsol on the mesh": 0.41}, "η_in_HSE06": 0.41}], "zero_field_splitting": {"about": "It's for H = D(Sz² − S(S+1)/3) + E(Sx² − Sy²), and has only the electrons' magnetic dipole interaction, in one spin-polarised determinant. That leaves out spin–orbit coupling, which matters beside heavier atoms, or where two spins share one atom or a diatomic. It isn't corrected for spin contamination, which can change it by tens of per cent. A D or an E under about 150 MHz can be wholly the supercell's, and where E is near D/3, D's sign means little. Unless symmetry makes it zero, a small E beside a large D is rough, and is given only as a bound. It missed its check against 8 measured centres in diamond, SiC and h-BN: HSE06's median error in D's size was 42%, with 6 too large, and PBEsol's was 23%.", "D_MHz": {"HSE06": 15165, "DD-PBE0": 15086, "r²SCAN": 14456, "PBEsol": 10762}, "size_of_E_MHz": {"HSE06": "under 250", "DD-PBE0": "under 250", "r²SCAN": "under 250"}, "axis_in_HSE06": "-0.39 0.92 -0.02"}, "agreement_between_methods": {"about": "Each is against HSE06. The overlap is 1 − Σ|s − s′|/Σ(|s| + |s′|) over all atoms, and is 1 where their spins are the same. The counts and the mean are over the shells above that have a principal value of 5 MHz or more in HSE06, and the mean is of the changes' sizes, in the principal value whose axis lies nearest to that of HSE06's largest. DD-PBE0 has nearly HSE06's share of exact exchange in this host, so their agreement is little test.", "DD-PBE0": {"overlap_of_the_atoms'_spins": 1.0, "shells_with_the_same_sign_of_a": "8 of 8", "same_strongest_shell": true, "mean_change_in_the_largest_principal_value_percent": 1}, "r²SCAN": {"overlap_of_the_atoms'_spins": 0.96, "shells_with_the_same_sign_of_a": "8 of 8", "same_strongest_shell": true, "mean_change_in_the_largest_principal_value_percent": 26}, "PBEsol": {"overlap_of_the_atoms'_spins": 0.9, "shells_with_the_same_sign_of_a": "7 of 8", "same_strongest_shell": true, "mean_change_in_the_largest_principal_value_percent": 24}}, "host_crystal": {"space_group": "P6_3mc", "primitive_cell_Å": ["3.1071 0.0000 0.0000", "-1.5536 2.6908 0.0000", "0.0000 0.0000 4.9789"], "supercell_matrix": [[-4, 0, 0], [1, -2, 2], [2, 5, 0]], "nearest_image_Å": 12.4}, "run_times": ["a rough start in PBEsol or PBEsol+U, an HSE06 relaxation, and the couplings in HSE06 and then in the three other methods, and in PBEsol on a mesh, in VASP (160 atoms): 3,983 s on 16 vCPUs (AMD EPYC)."]}